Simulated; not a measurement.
{"formula": "CaHfTiIr2", "space_group": "I-4m2", "property": "orbital make-up of the electronic states", "method": {"name": "r²SCAN, with Löwdin's projections of the states", "program": "our DFT code", "known_error": "In our tests on 61 crystals, our DFT code and VASP agreed within 0.05 eV on a centre and 1 point on a share nine times in ten, but another choice of orbitals often changes a share by 10 to 60% of itself, and typically moves a centre by 0.1 eV, or by 0.3 for an early metal's d and 0.7 for a metal's p."}, "notes": ["Our DFT code projects the states on free atoms' orbitals, made orthogonal by Löwdin's method, and our own script averages over energy, so counts and shares are approximate.", "A shell's centre is the mean energy of the middle 80% of its filled states, over all its element's atoms, and its marks are the means around their 10% and 90% points. Its count includes its share of the bonds, so a formally empty shell has one too.", "Energies are from the Fermi level, and states are counted down to −12 eV, or −17 for Hf 5d and Ti 3d. A shell may have gaps between its marks, so its centre is a mean and needn't be a level. Weight in a distant band can pull a mark far out, and the centre too.", "Densities of states are of both spins, and are converged to about 5%, except beside narrow peaks and in dips. Those at the Fermi level are averaged over about 0.1 eV, so beside a steep edge they take in its tail.", "The rest of the states lies in shells that aren't named, such as most elements' outer s, or in no orbital, as between the atoms. Most metals' empty p shells aren't projected on, so their neighbours' counts and shares take in part of that weight.", "The empty d shell of Ca is projected on for the shares, and not for the counts.", "The d shell of Ca is wide enough to take in part of the neighbours' states, so its weight at the Fermi level can be too high.", "These states are calculated without spin–orbit coupling, which would split Hf 5d and Ir 5d."], "structure": {"cell": {"a": 4.332, "c": 11.029}, "sites": [["Ca", "2a", 0, 0, 0], ["Hf", "2c", 0, 0.5, 0.25], ["Ti", "2d", 0, 0.5, 0.75], ["Ir", "4e", 0, 0, 0.3826]], "relaxed_in": "r²SCAN", "starting_structure": "a calculated one from the Alexandria database"}, "values": {"filled_shells": {"Hf 5d": {"electrons_per_atom": 3.1, "centre_eV": -2.72, "lower_mark_eV": -4.3, "upper_mark_eV": -0.5}, "Ti 3d": {"electrons_per_atom": 2.8, "centre_eV": -2.18, "lower_mark_eV": -4.0, "upper_mark_eV": -0.3}, "Ir 5d": {"electrons_per_atom": 8.1, "centre_eV": -3.16, "lower_mark_eV": -4.2, "upper_mark_eV": -1.9}}, "states_at_the_fermi_level_per_eV_per_atom": 0.74, "mean_states_per_eV_per_atom_in_ranges_from_the_fermi_level": {"−1.5 to 0 eV": 0.51, "−0.3 to 0 eV": 0.61, "0 to 0.3 eV": 0.77, "0 to 1.5 eV": 0.77}, "shares_at_the_fermi_level_percent": {"Ti 3d": 37, "Hf 5d": 23, "Ir 5d": 11, "Ca 3d": 9, "the rest": 20}, "states_at_the_fermi_level_per_eV_per_atom_of_its_element": {"Ca 3d": 0.35, "Hf 5d": 0.86, "Ti 3d": 1.36, "Ir 5d": 0.2}}, "ground_state": {"method": "r²SCAN", "program": "our DFT code", "energy_above_hull_meV_per_atom": 30, "magnetic_order": "none"}, "notes_on_the_results": {"notes": ["Within 1.5 eV of the Fermi level the density of states, per eV and atom and averaged over about 0.1 eV, is highest (1.26) at +1.45 eV. Within 1.5 eV of the Fermi level it is lowest (0.39) at −0.75 eV."]}, "run_times": {"this_property": ["Our DFT code, r²SCAN single point with density of states, 2 runs (5 atoms, 9×9×9 k-mesh, 16×16×16 k-mesh for the density of states): 91 to 94 s each on 4 vCPUs (AMD EPYC).", "Of these, the runs added for the analysis of the shells (methods run: r²SCAN) used 6.1 vCPU-minutes.", "Of these, the runs added for the analysis of the Fermi level (methods run: r²SCAN) used 6.3 vCPU-minutes.", "A calculation may also rest on runs that weren't added for it."]}}